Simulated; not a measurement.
{"film": "Ni2Si", "face": "δ-Ni₂Si(100)", "precursor": "Ni(iPr-amd)2", "co_reactants": ["SiH2Cl2"], "abbreviations": {"HiPr-amd": "N,N'-diisopropylacetamidine, C8H18N2", "iPr-amd": "N,N'-diisopropylacetamidinate, C8H17N2"}, "about": "A calculated cycle of thermal atomic layer deposition (ALD), in growth on one face of the film itself, so it says nothing of nucleation on another material. Its values are calculated, and use a measurement only where they say so. The precursor and the process may never have been tried, and volatility wasn't calculated. * marks an adsorbed species, (g) a gas and (s) a solid. Formulas show which atoms are joined, and no multiple bonds.", "caveat": "In rev-vdW-DF2's tests of this slab with Cl, CO and an adatom, a finer k-mesh than the energies' moved an energy of adsorption by up to 0.007 eV (0.5%), a wider cell (where the site was the same) by 0.009 eV (0.7%), and more held layers by 0.07 eV (5.0%), where the percentages are of those energies' mean size. The film is taken to be this form of the crystal, though it may grow in another, or be amorphous.", "series": ["Thermal ALD on δ-Ni₂Si(100) with SiH2Cl2, in which the metal's precursor changes", "Thermal ALD on δ-Ni₂Si(100) from Ni(iPr-amd)2, in which the co-reactant changes", "Thermal ALD from Ni(iPr-amd)2 and SiH2Cl2, in which the film or its face changes"], "conditions": "Ni(iPr-amd)2 at 10 Pa for 2 s, then SiH2Cl2 at 100 Pa for 10 s, each followed by 5 s in vacuum.", "method": {"slab": "The slab was cut from the crystal at rev-vdW-DF2's lattice (a = 5.016, b = 3.715, c = 7.040 Å), and is 6.9 Å thick, with its lowest 44% of atoms held and Ni outermost. In rev-vdW-DF2 it had the lowest surface energy, by only 1 to 3%, of 57 endings of 9 low-index faces that aren't polar, each in its smallest cell, at chemical potentials midway between those of the film's equilibria with its two neighbouring solids.", "dft": "Plane-wave PAW DFT in our DFT code. Each adsorbed fragment and each step was calculated alone on a slab about 11 to 14 Å wide. Learned potentials proposed poses and paths, and rev-vdW-DF2 gave the structures and the adsorbates' harmonic vibrations. r²SCAN+rVV10, optB88-vdW and RPBE are single points on those. optB88-vdW is close kin to rev-vdW-DF2, so their agreement shows little. RPBE has no dispersion, and can leave a molecule unbound on those structures, which acts as a false barrier to its landing, so its kinetics means little for bulky precursors.", "network": "The steps were listed by rule: the loss of each ligand, the scissions of small fragments, chosen transfers of H and of ligands, and the ways to volatile products. A step outside that list may be faster. A metal complex or silane that any of our cycles doses is taken only in the pose in which it lands, even where a step makes it on the face. Some have a form that is lower by 0.2 to about 2 eV, so such a step can be far too slow. A larger ligand breaks down only by the one or two routes that a rough search with the learned potential PET-MAD found easiest, and takes H in one order. That choice matters: for one Ru precursor, adding other cycles' carbon fragments cut the growth 7 to 600 times, and the precursor's own deposition thousands of times.", "rates": "Harmonic transition-state theory, on the adsorbates' own modes less a saddle's lowest, with those under 50 cm⁻¹ raised to that, and ideal gases with their full entropy. There's no tunnelling, and equivalent paths count once. Diffusion and a molecule's landing in its adsorbed state are assumed to have no barrier. An atom joins or leaves a solid, with no barrier, as a bare adatom. On a flat face a lone one usually lies well above the solid, so the last ligand may leave more easily at a real step or island. A metal atom can also do so with one of the face's O, as at a kink, and in a further run with one halogen. Either can give etching, which may or may not be real. Where DFT's layers of a compound film's own elements, or of Al or Zn, gather into islands, atoms also pass straight between those and the solids, which can speed etching as well as growth, though a step's values are a lone adatom's. Other atoms first have to leave theirs.", "simulation": "Our own mean-field rate equations, with 15 sites a nm² and nothing fitted to measurements, ran from the clean face for up to 100 cycles. Residues can go on building up for thousands, so even a growth that isn't marked as still changing may later fall, or stop. By-products never return, one with a metal, Si or B but no C or H leaves no faster than its vapour pressure in that functional allows (where it isn't also a reactant, and the calculated solids and 100 Pa of O2 can make it up; RPBE's is often many powers of ten above the others', and can give false etching), and the face keeps its structure. In a cycle, residues stay on top and block the face, and a solid that their chemical potentials favour is only noted. The precursor was also run by itself, on the steps that all its cycles on this face share, and once more with its metal's carbides, nitrides, oxides and phosphides free to grow and one atomic layer of the film within reach. Any carbon of its own can also become graphite, with no barrier, in a third such run, and in no other. In those three its own O, and its N except on a nitride, are crowded as its other fragments are. No other solid has a surface of its own, so the model can miss the growth of an oxide that ends a real window. The cycles ended sooner only where they repeated exactly, or were very slow to integrate. Any others are marked as still changing if their deposit varied by over 5% plus 0.005 atoms a nm² in the last 30, unless they swing. A swing's mean can depend on the time steps. The metal and each calculated compound of the film's two elements can grow, with no barrier to nucleation or to mixing, though a bare metal atom reaches a compound only through its pure solid, and one atomic layer of the earlier film can react in each cycle, or in the whole of a reactant's run by itself. Many windows rest on that depth. Si or B that nothing takes up stays adsorbed, so its dose limits itself by assumption. Bare foreign adatoms that are under 1e-20 a site name no solid, unless the face also holds islands of them, or bare carbon chains.", "crowding": "A fragment's binding weakens as in DFT's layers of it, or of one with the same two or more atoms other than H, and steeply beyond the densest, which a small cell can make too sharp for a large ligand. Any other, and NH3, is raised by the layer's spreading pressure times its van der Waals footprint, and if it's volatile by at most its binding. Any attraction in DFT's layers is left out, unless single atoms gather into islands. A gas with a calculated vapour pressure counts as volatile above 1e-4 Pa, a sharp switch that can itself start or stop the growth. Only this cycle's own layers lend their curves, so another cycle on this face may crowd the same fragment differently. A molecule that may lie on top of the layer takes almost no room, so one that evaporates slowly can pile up past a layer. A metal complex's saddle is raised as its reactants are, and any other by the mean of its two sides. There are no hydrogen bonds between unlike species, so NH3 and H2O are hindered too much. In 5678 of our rev-vdW-DF2 calculations of a fragment or a saddle in a layer of another, made after this rule was chosen, the mean rise was 0.52 eV, and 0.80 eV by this rule, whose mean error was 0.50 eV (77% of the rises' mean size). 40% of those layers were of O, CO, Cl or F, and 75% on pure metals. A full layer can jam, since a step's products need their whole size in it, which can give a false lack of growth. Growth can be very sensitive to those sizes: making one residue 7% smaller cut one cycle's a hundredfold, and giving fragments that differ only in H their own sizes, in place of one, moved some onsets by over 200 K, in several functionals alike. The model also assumes that H crowds only H, that bare metal atoms crowd only each other, that a co-reactant's own O, N, halogen, Si, B, Al or Zn species crowd only each other (but for O beside a halide or oxide precursor), and that all the rest crowd each other. In DFT's layers those groups do crowd each other. The assumption stands in for a real layer's defects and for reactions on top of it, so the groups' amounts can add up to more than a real face holds. One further run has a single group. Where a layer was calculated in two cells, and its lone fragment binds more strongly in the wider one than in the narrower, that gain is left out, as is any smaller repulsion."}, "checks_against_measurements": ["This model missed our pass mark against published processes (70% of each outcome right, and temperatures within 50 K, better than guessing their median and 75% in order). So did an earlier version, whose cases guided its changes. It ran at its own doses, on flat faces, and is fitted to no case, but wasn't built blind to any. Growth counted, self-limited or not, at any temperature that the paper tried, unless one foreign solid stayed favoured. The figures are rev-vdW-DF2's. Its new cases are too few for a pass. Of 6 processes that grew the metal, it grew it in 3, but all of those are just old cases with one more dose. In 6 that grew an oxide or a nitride, it grew no metal, but nothing else either. For 7 precursors, its temperatures of decomposition were a mean 219 K from the published ones (42% of the absolute temperature; +162 K with its sign), or 120 K (23%; +40 K) if their carbon can become graphite, against 85 K for guessing their median. Many of the published ones are only upper bounds, and one is disputed. On the old cases, which are no test of the changes, it grew the metal in 19 of the 24 that did (RPBE in 4, and rev-vdW-DF2 in 2 if every adsorbate crowds every other), and wrongly in 3 of the 11 that didn't. It was off by 78 K (16%; +58 K) in 18 lowest reported temperatures of growth, against 47 K for guessing, and by 267 K (50%; +255 K) in 8 of decomposition, or 126 K (24%; +37 K) with graphite, against 86 K. Temperatures outside 50 to 650 °C count as those ends, and without graphite 9 of the 15 precursors didn't decompose below 650 °C. Most of the processes that grew the metal burn the ligands of Ru, Rh or Ir, and none confirms the model's growth from a chloride, or of a silicide or an aluminide.", "Against the tabulated enthalpies of 26 whole reactions of 12 precursors (halides, carbonyls and RuO₄), for each molecule of precursor, the mean absolute error was 1.57 eV (47% of the mean size) in rev-vdW-DF2, 1.59 (47%) in r²SCAN+rVV10, 1.94 (57%) in optB88-vdW and 1.76 (52%) in RPBE. Every one was too far uphill in every method, so the methods' spread doesn't show this error. VASP repeated three of them in all but RPBE, and was a further 0.05 to 0.36 eV uphill (2% to 13% of the error). In rev-vdW-DF2, 93 differences between them of over 0.3 eV (5.1 on average) were 15% off, and 95% had the right sign. So rev-vdW-DF2 missed our pass mark (0.5 eV and 15%). For 3 that burn two precursors' ligands, the mean absolute error was 5.53 eV (8.9% of the mean size) in rev-vdW-DF2, 4.46 (7.1%) in r²SCAN+rVV10, 5.67 (9.1%) in optB88-vdW and 4.88 (7.8%) in RPBE. So rev-vdW-DF2 missed our pass mark (the same).", "Against 15 barriers of small molecules on Ru, Rh, Ir and NiAl, derived from measurements (three are those of functionals that match molecular beams, one of them RPBE), the mean absolute error was 0.41 eV (46% of the mean size) in rev-vdW-DF2, 0.50 (55%) in r²SCAN+rVV10, 0.35 (39%) in optB88-vdW and 0.16 (18%) in RPBE. On average rev-vdW-DF2 put the 7 from the gas 0.56 eV (77%) too low, the 5 splittings on the surface 0.29 eV (31%) too low and the 3 recombinations 0.28 eV (22%) too high. In rev-vdW-DF2, 29 differences between them of over 0.2 eV (0.87 on average) were 58% off, and 86% had the right sign. So rev-vdW-DF2 missed our pass mark (0.2 eV and 25%, with differences under 50% off and 85% right in sign). RPBE met it. Trends between faces are barely tested. No measured case had a halogen, a precursor or a large ligand, or was on Mo or a silicide.", "Against 9 binding energies of H, O and small molecules on Ru, Rh and Ir, derived from measurements, the mean absolute error was 0.33 eV (29% of the mean size) in rev-vdW-DF2, 0.49 (43%) in r²SCAN+rVV10, 0.33 (29%) in optB88-vdW and 0.29 (25%) in RPBE. In rev-vdW-DF2, all of them were too strong. RPBE's error is mostly that of NH₃ and two alkanes, which it binds too weakly or not at all. In rev-vdW-DF2, 7 differences between them of over 0.2 eV (0.61 on average) were 25% off, and 100% had the right sign. So rev-vdW-DF2 missed our pass mark (0.2 eV and 25%, with differences under 50% off and 85% right in sign). Trends between faces are barely tested. No measured case had a halogen, a precursor or a large ligand, or was on Mo or a compound."], "this_network": {"fragments": 89, "steps": {"with a saddle": 128, "with an estimated top": 2, "dropped, since a fragment of theirs falls apart by itself": 1}, "layers": 18}, "how_steps_are_given": "Each functional's list is the reaction energy and the barrier (electronic, in eV), and log10 of the rate constant per second at 200, 300 and 400 °C. All are for the bare face, and count from reactants that lie apart, so crowding changes them. A rate is the constant times each reactant's coverage, and a landing's is for one site at its dose's pressure. The bonds and the prefactor are rev-vdW-DF2's, and the prefactor goes with the electronic barrier at 300 °C. The lists of fastest steps rank only scissions, chosen transfers and desorption, and not additions or most other reverse steps, which may be faster.", "cycle": {"simulation": "rev-vdW-DF2's at 150 °C", "outcome": "self-limited growth, off the film's composition, with solid C favoured; a dose converts or removes nearly all of the main solid within reach, so the amounts may depend on that assumed depth", "its last cycle's balance for each Ni atom, to two figures, without traces but with side reactions, which an endless supply of gas can make huge": "Ni(iPr-amd)2(g) + 4600 SiH2Cl2(g) → 0.64 NiSi2(s) + 0.36 NiSi(s) + 2 CH3CH(CH3)NC(CH3)NC(CH3)CH3(g) + 3.3 SiHCl3(g) + 4600 SiCl2(g) + 4600 H2(g)", "doubt": "For its gases to leave at 150 °C, the model's crowding has to weaken their binding: SiCl2's by at least 1.1 eV. On a real face they may stay, or react in another way.", "route": "One closed route along that cycle's net flows, for one unit of NiSi2. Others run beside it, so its net reaction needn't be the balance.", "net": {"reaction": "Ni(iPr-amd)2(g) + 6 SiH2Cl2(g) → NiSi2(s) + 2 CH3CH(CH3)NC(CH3)NC(CH3)CH3(g) + 4 SiHCl3(g) + 5 H2(g)", "electronic energy, and free energy at 200, 300 and 400 °C with each gas at 1 bar, in eV": {"rev-vdW-DF2": [-0.78, -3.63, -4.12, -4.62], "r²SCAN+rVV10": [-0.55, -3.4, -3.89, -4.39], "optB88-vdW": [-0.35, -3.2, -3.69, -4.19], "RPBE": [-0.89, -3.73, -4.23, -4.73]}, "agreement": "The functionals agree on the sign at 300 °C, where they differ by up to 0.54 eV, or 14% of its mean size.", "by_other_methods": {"about": "Enthalpy at 298 K, partly from measurement. The gases and the solid's free atoms are in each method, in Gaussians, with rev-vdW-DF2's vibrations. The atoms condense by their elements' measured enthalpies of sublimation (CRC Handbook, 2000), and a compound forms from its elements in rev-vdW-DF2. It has no spin–orbit coupling, whose lowering of a heavy atom would put deposition further downhill. No rate or simulation uses it. Against the tabulated enthalpies of 12 reductions of gaseous halides and oxides by H₂, the mean absolute error was 0.46 eV (20% of the mean size) in ωB97M-V, 0.55 (23%) in ωB97M(2) and 0.35 (15%) in CCSD(T). So ωB97M-V missed our pass mark (0.5 eV and 15%). On the 26 reactions by which the slabs' methods were checked, the mean absolute error was 0.72 eV (21% of the mean size) in ωB97M-V, 0.85 (25%) in ωB97M(2) and 0.32 (9.4%) in CCSD(T). On the 3 that burn ligands, the mean absolute error was 1.68 eV (2.7% of the mean size) in ωB97M-V, 1.68 (2.7%) in ωB97M(2) and 0.32 (2.1%) in CCSD(T) (on the 1 that gave a value). No scored case had Rh or Ir. The double hybrid ωB97M(2) can break down on Ni and Co complexes: it gives 4.0 eV for Ni(CO)4 → Ni + 4 CO, over twice CCSD(T)'s 1.9. No scored case had Co.", "enthalpy_at_25_°C_eV": {"ωB97M-V": -0.93, "ωB97M(2)": -0.68}}}, "doses": [{"dose": "Ni(iPr-amd)2", "sum": "Ni(iPr-amd)2(g) + Si* → NiSi(s) + 2 CH3CH(CH3)NC(CH3)NC(CH3)CH3(g) + H2(g)", "steps": [{"step": "Ni(iPr-amd)2(g) → Ni(iPr-amd)2*", "rev-vdW-DF2": [-3.2, 0.0, 3.6, 3.6, 3.6], "r²SCAN+rVV10": [-3.63, 0.0, 3.6, 3.6, 3.6], "optB88-vdW": [-3.41, 0.0, 3.6, 3.6, 3.6], "RPBE": [0.15, 0.15, -7.3, -6.9, -6.6]}, {"step": "Ni(iPr-amd)2* → Ni(iPr-amd)* + iPr-amd*", "note": "Its top is the highest of several saddles.", "rev-vdW-DF2": [-1.84, 7.5, 8.6, 9.4], "r²SCAN+rVV10": [-1.83, 0.83, 5.0, 6.5, 7.6], "optB88-vdW": [-1.7, 7.5, 8.6, 9.3], "RPBE": [-1.78, 0.37, 9.9, 10.5, 11.0], "bonds_at_the_saddle": "Ni–N 3.41 Å", "log10_prefactor": 13.8}, {"step": "Ni(iPr-amd)* → Ni(CH3CH(CH3)NC(CH3)NC(CH3)CH3)* + H*", "rev-vdW-DF2": [0.1, 0.62, 8.6, 9.6, 10.2], "r²SCAN+rVV10": [0.09, 0.62, 8.6, 9.5, 10.2], "optB88-vdW": [0.21, 0.74, 7.3, 8.5, 9.3], "RPBE": [-0.22, 0.25, 12.5, 12.8, 13.0], "bonds_at_the_saddle": "C–H 1.55 Å", "log10_prefactor": 15.0}, {"step": "Ni(CH3CH(CH3)NC(CH3)NC(CH3)CH3)* → Ni* + CH3CH(CH3)NC(CH3)NC(CH3)CH3*", "rev-vdW-DF2": [0.13, 0.27, 9.4, 10.0, 10.3], "r²SCAN+rVV10": [0.21, 0.33, 8.8, 9.4, 9.8], "optB88-vdW": [0.09, 0.23, 9.8, 10.3, 10.6], "RPBE": [0.13, 0.35, 8.5, 9.2, 9.7], "bonds_at_the_saddle": "Ni–N 2.71 Å", "log10_prefactor": 12.3}, {"step": "iPr-amd* → CH3CH(CH3)NC(CH3)NC(CH3)CH3* + H*", "rev-vdW-DF2": [0.19, 0.95, 4.9, 6.4, 7.4], "r²SCAN+rVV10": [0.11, 0.83, 6.1, 7.4, 8.3], "optB88-vdW": [0.34, 1.12, 3.0, 4.9, 6.1], "RPBE": [0.17, 0.93, 5.0, 6.5, 7.5], "bonds_at_the_saddle": "C–H 1.49 Å", "log10_prefactor": 14.7}, {"step": "CH3CH(CH3)NC(CH3)NC(CH3)CH3* → CH3CH(CH3)NC(CH3)NC(CH3)CH3(g)", "times": "2", "rev-vdW-DF2": [2.45, 2.45, -5.5, -1.1, 2.0], "r²SCAN+rVV10": [2.8, 2.8, -9.2, -4.1, -0.6], "optB88-vdW": [2.47, 2.47, -5.7, -1.2, 1.9], "RPBE": [0.6, 0.6, 13.0, 13.1, 13.1], "log10_prefactor": 20.5}, {"step": "2 H* → H2*", "rev-vdW-DF2": [-0.04, 0.4, 9.3, 10.1, 10.7], "r²SCAN+rVV10": [-0.05, 0.37, 9.7, 10.4, 10.9], "optB88-vdW": [-0.09, 0.4, 9.4, 10.2, 10.7], "RPBE": [-0.01, 0.47, 8.7, 9.6, 10.2], "bonds_at_the_saddle": "H–H 1.59 Å", "log10_prefactor": 13.7}, {"step": "H2* → H2(g)", "rev-vdW-DF2": [0.58, 0.58, 9.0, 9.9, 10.6], "r²SCAN+rVV10": [0.73, 0.73, 7.4, 8.6, 9.5], "optB88-vdW": [0.52, 0.52, 9.7, 10.5, 11.1], "RPBE": [0.37, 0.37, 11.2, 11.7, 12.1], "log10_prefactor": 15.0}, {"step": "Ni* → Ni(s)", "reaction_energy_eV": {"rev-vdW-DF2": -0.06, "r²SCAN+rVV10": -0.2, "optB88-vdW": -0.02, "RPBE": 0.08}}, {"step": "1/2 Ni(s) + Si* → 1/2 NiSi2(s)", "times": "2", "reaction_energy_eV": {"rev-vdW-DF2": -0.05, "r²SCAN+rVV10": -0.16, "optB88-vdW": -0.03, "RPBE": 0.04}}, {"step": "NiSi2(s) → NiSi(s) + Si*", "reaction_energy_eV": {"rev-vdW-DF2": -0.44, "r²SCAN+rVV10": -0.28, "optB88-vdW": -0.45, "RPBE": -0.49}}]}, {"dose": "SiH2Cl2", "sum": "NiSi(s) + 6 SiH2Cl2(g) → NiSi2(s) + 4 SiHCl3(g) + 4 H2(g) + Si*", "steps": [{"step": "SiH2Cl2(g) → SiH2Cl2*", "times": "6", "rev-vdW-DF2": [-1.85, 0.0, 4.9, 4.9, 4.8], "r²SCAN+rVV10": [-2.15, 0.0, 4.9, 4.9, 4.8], "optB88-vdW": [-1.72, 0.0, 4.9, 4.9, 4.8], "RPBE": [-1.02, 0.0, 4.9, 4.9, 4.8]}, {"step": "SiH2Cl2* → SiHCl2* + H*, with no saddle by assumption", "times": "6", "note": "Many starts of SiH2Cl2* fell apart as they relaxed on the learned potential PET-MAD, so the simulation lets it split and rejoin with no saddle, beside any path that has one. DFT didn't test that.", "reaction_energy_eV": {"rev-vdW-DF2": -0.21, "r²SCAN+rVV10": -0.29, "optB88-vdW": -0.08, "RPBE": -0.07}}, {"step": "SiHCl2* → SiHCl* + Cl*", "times": "2", "rev-vdW-DF2": [-0.06, 0.22, 10.5, 10.9, 11.2], "r²SCAN+rVV10": [-0.02, 0.26, 10.1, 10.5, 10.9], "optB88-vdW": [-0.06, 0.24, 10.3, 10.7, 11.0], "RPBE": [-0.05, 0.22, 10.5, 10.9, 11.2], "bonds_at_the_saddle": "Cl–Si 2.51 Å", "log10_prefactor": 12.8}, {"step": "SiHCl2* → SiCl2* + H*", "times": "4", "rev-vdW-DF2": [0.21, 0.25, 11.1, 11.5, 11.8], "r²SCAN+rVV10": [0.3, 0.3, 10.5, 11.1, 11.4], "optB88-vdW": [0.22, 0.27, 10.9, 11.3, 11.7], "RPBE": [0.19, 0.25, 11.1, 11.5, 11.9], "bonds_at_the_saddle": "Si–H 2.29 Å", "log10_prefactor": 13.7}, {"step": "SiHCl* → SiCl* + H*", "times": "2", "rev-vdW-DF2": [0.13, 0.24, 11.1, 11.5, 11.8], "r²SCAN+rVV10": [0.31, 0.31, 10.4, 11.0, 11.4], "optB88-vdW": [0.12, 0.28, 10.7, 11.2, 11.5], "RPBE": [-0.11, 0.21, 11.4, 11.8, 12.0], "bonds_at_the_saddle": "Si–H 2.22 Å", "log10_prefactor": 13.6}, {"step": "SiCl* → Cl* + Si*", "times": "2", "rev-vdW-DF2": [-0.21, 0.32, 8.9, 9.5, 9.9], "r²SCAN+rVV10": [-0.26, 0.32, 9.0, 9.6, 10.0], "optB88-vdW": [-0.17, 0.35, 8.6, 9.2, 9.7], "RPBE": [0.03, 0.52, 6.8, 7.8, 8.4], "bonds_at_the_saddle": "Si–Cl 2.28 Å", "log10_prefactor": 12.3}, {"step": "SiCl2* + Cl* → SiCl3*", "times": "4", "rev-vdW-DF2": [0.22, 0.44, 7.8, 8.7, 9.2], "r²SCAN+rVV10": [0.31, 0.43, 7.9, 8.7, 9.3], "optB88-vdW": [0.08, 0.44, 7.7, 8.6, 9.2], "RPBE": [0.03, 0.42, 8.0, 8.8, 9.3], "bonds_at_the_saddle": "Si–Cl 2.92 Å", "log10_prefactor": 12.5}, {"step": "SiCl3* + H* → SiHCl3*, with no saddle by assumption", "times": "4", "note": "Many starts of SiHCl3* fell apart as they relaxed on the learned potential PET-MAD, so the simulation lets it split and rejoin with no saddle, beside any path that has one. DFT didn't test that.", "reaction_energy_eV": {"rev-vdW-DF2": 0.25, "r²SCAN+rVV10": 0.22, "optB88-vdW": 0.24, "RPBE": 0.23}}, {"step": "SiHCl3* → SiHCl3(g)", "times": "4", "rev-vdW-DF2": [1.57, 1.57, 0.3, 3.1, 5.0], "r²SCAN+rVV10": [1.81, 1.81, -2.3, 1.0, 3.2], "optB88-vdW": [1.52, 1.52, 0.9, 3.6, 5.4], "RPBE": [0.62, 0.62, 10.4, 11.4, 12.1], "log10_prefactor": 16.9}, {"step": "NiSi(s) + Si* → NiSi2(s)", "reaction_energy_eV": {"rev-vdW-DF2": 0.44, "r²SCAN+rVV10": 0.28, "optB88-vdW": 0.45, "RPBE": 0.49}}, {"step": "2 H* → H2*", "times": "4", "values": "as above"}, {"step": "H2* → H2(g)", "times": "4", "values": "as above"}]}]}, "competing_reactions": {"fastest_steps_of_each_reactant_and_ligand": {"Ni(iPr-amd)2*": [{"step": "Ni(iPr-amd)2* → Ni(iPr-amd)* + iPr-amd*", "values": "as above"}, {"step": "Ni(iPr-amd)2* → Ni(CH3CH(CH3)NC(CH3)NC(CH3)CH3)(iPr-amd)* + H*", "rev-vdW-DF2": [-0.75, 0.9, 4.4, 5.8, 6.9], "r²SCAN+rVV10": [-0.74, 0.92, 4.2, 5.7, 6.7], "optB88-vdW": [-0.54, 0.97, 3.7, 5.2, 6.3], "RPBE": [-0.34, 1.11, 2.2, 4.0, 5.3], "bonds_at_the_saddle": "C–H 1.70 Å", "log10_prefactor": 13.7}, {"step": "Ni(iPr-amd)2* + H* → Ni(iPr-amd)* + HiPr-amd*", "note": "Its top isn't a converged saddle, but is held where a learned potential's was.", "rev-vdW-DF2": [-1.86, 0.6, 2.9, 4.6], "r²SCAN+rVV10": [-1.86, 1.45, -0.6, 1.9, 3.7], "optB88-vdW": [-1.7, 1.45, -0.6, 1.9, 3.7], "RPBE": [-1.98, 1.58, -2.0, 0.7, 2.7], "log10_prefactor": 14.6}, {"step": "Ni(iPr-amd)2* → Ni(iPr-amd)2(g)", "rev-vdW-DF2": [3.2, 3.2, -11.6, -5.8, -1.7], "r²SCAN+rVV10": [3.63, 3.63, -16.3, -9.6, -5.0], "optB88-vdW": [3.41, 3.41, -13.9, -7.7, -3.3], "RPBE": [-0.15, 0.0, 13.0, 13.1, 13.1], "log10_prefactor": 22.3}], "SiH2Cl2*": [{"step": "SiH2Cl2* → SiHCl2* + H*", "rev-vdW-DF2": [-0.21, 0.05, 12.6, 12.6, 12.7], "r²SCAN+rVV10": [-0.29, 0.08, 12.3, 12.4, 12.5], "optB88-vdW": [-0.08, 0.08, 12.3, 12.4, 12.5], "RPBE": [-0.07, 0.08, 12.3, 12.4, 12.5], "bonds_at_the_saddle": "Si–H 2.07 Å", "log10_prefactor": 13.1}, {"step": "SiH2Cl2* → SiH2Cl* + Cl*", "rev-vdW-DF2": [-0.55, 0.57, 6.9, 7.9, 8.6], "r²SCAN+rVV10": [-0.66, 0.66, 5.9, 7.1, 8.0], "optB88-vdW": [-0.45, 0.6, 6.6, 7.6, 8.4], "RPBE": [-0.37, 0.69, 5.6, 6.8, 7.7], "bonds_at_the_saddle": "Cl–Si 2.90 Å", "log10_prefactor": 12.9}, {"step": "SiH2Cl2* → SiH2Cl2(g)", "rev-vdW-DF2": [1.85, 1.85, -2.7, 0.7, 3.0], "r²SCAN+rVV10": [2.15, 2.15, -5.9, -2.0, 0.7], "optB88-vdW": [1.72, 1.72, -1.4, 1.7, 3.9], "RPBE": [1.02, 1.02, 6.1, 7.9, 9.2], "log10_prefactor": 16.9}], "iPr-amd*": [{"step": "iPr-amd* → CH3CH(CH3)NC(CH3)NC(CH3)CH3* + H*", "values": "as above"}]}, "the_precursor_alone": {"about": "One dose and purge of the precursor on the clean face at 400 °C, in rev-vdW-DF2's simulation.", "gases_given_off_less_taken_up_per_nm2": {"CH3CH(CH3)NC(CH3)NC(CH3)CH3(g)": 1300, "H2(g)": 760, "Ni(iPr-amd)2(g)": -680, "C2H2(g)": 51, "HCN(g)": 37, "CH2CNH(g)": 0.39, "CH3C(CH2)NC(CH3)NC(CH3)CH3(g)": 0.051}, "left_on_each_nm2": {"C2*": 4.9, "Ni*": 3.9}, "one_of_its_routes": "Ni(iPr-amd)2(g) → Ni(s) + 2 CH3CH(CH3)NC(CH3)NC(CH3)CH3(g) + H2(g)", "steps": [{"step": "Ni(iPr-amd)2(g) → Ni(iPr-amd)2*", "values": "as above"}, {"step": "Ni(iPr-amd)2* → Ni(iPr-amd)* + iPr-amd*", "values": "as above"}, {"step": "Ni(iPr-amd)* → Ni(CH3CH(CH3)NC(CH3)NC(CH3)CH3)* + H*", "times": "2", "values": "as above"}, {"step": "Ni(CH3CH(CH3)NC(CH3)NC(CH3)CH3)* → Ni* + CH3CH(CH3)NC(CH3)NC(CH3)CH3*", "times": "2", "values": "as above"}, {"step": "Ni* + iPr-amd* → Ni(iPr-amd)*", "rev-vdW-DF2": [-0.05, 0.47, 7.7, 8.5, 9.2], "r²SCAN+rVV10": [-0.2, 0.39, 8.6, 9.3, 9.8], "optB88-vdW": [0.04, 0.56, 6.8, 7.8, 8.5], "RPBE": [0.25, 0.45, 8.0, 8.8, 9.4], "bonds_at_the_saddle": "Ni–N 2.84 Å", "log10_prefactor": 12.7}, {"step": "CH3CH(CH3)NC(CH3)NC(CH3)CH3* → CH3CH(CH3)NC(CH3)NC(CH3)CH3(g)", "times": "2", "values": "as above"}, {"step": "2 H* → H2*", "values": "as above"}, {"step": "H2* → H2(g)", "values": "as above"}, {"step": "Ni* → Ni(s)", "values": "as above"}]}, "by_thermodynamics": {"about": "Each reactant's most favourable overall reaction by itself or with the film, whatever its rate, among the calculated solids and this network's gases, by rev-vdW-DF2's free energy at 300 °C.", "Ni(iPr-amd)2": {"reaction": "15 Ni2Si(s) + Ni(iPr-amd)2(g) → Ni31Si12(s) + Si3N4(s) + 15/2 C(s) + 17/2 CH4(g)", "electronic energy, and free energy at 200, 300 and 400 °C with each gas at 1 bar, in eV": {"rev-vdW-DF2": [-9.05, -14.15, -15.05, -15.93], "r²SCAN+rVV10": [-9.67, -14.78, -15.68, -16.55], "optB88-vdW": [-9.97, -15.07, -15.97, -16.85], "RPBE": [-8.46, -13.56, -14.46, -15.34]}, "agreement": "The functionals agree on the sign at 300 °C, where they differ by up to 1.51 eV, or 10% of its mean size."}, "SiH2Cl2": {"reaction": "1/2 Ni2Si(s) + SiH2Cl2(g) → NiSi(s) + 1/2 SiCl4(g) + H2(g)", "electronic energy, and free energy at 200, 300 and 400 °C with each gas at 1 bar, in eV": {"rev-vdW-DF2": [-0.29, -0.46, -0.48, -0.51], "r²SCAN+rVV10": [-0.25, -0.42, -0.45, -0.48], "optB88-vdW": [-0.22, -0.4, -0.42, -0.45], "RPBE": [-0.11, -0.28, -0.31, -0.34]}, "agreement": "The functionals agree on the sign at 300 °C, where they differ by up to 0.17 eV, or 41% of its mean size."}}, "decomposition_in_the_gas": {"method": "Single points in Gaussian bases in our DFT code, on PBE0-D3(BJ) structures, for the single steps that a search with the learned potential OrbMol-v2 found likeliest. Saddles have transition-state theory's rates, and bonds that break without one a ceiling, from rejoining at every collision. The rates are for 10 Pa of the vapour in 100 Pa of N2, and are forward ones alone, so less is lost where the products rejoin. Surfaces, chains and routes of several steps aren't counted, and can be far faster. Against 5 measured rates of silanes' and aluminium alkyls' eliminations at high pressure, the rates were off by a mean factor of 18.1 in ωB97M-V, 19.8 in PBE0-D3(BJ) and 86.0 in r²SCAN-D4. As free-energy barriers, in ωB97M-V, 8 differences between them of over 0.2 eV (0.68 on average) were 29% off, and 100% had the right sign. So ωB97M-V missed our pass mark (tenfold, with differences under 50% off and 85% right in sign). No transition metal's rate was checked, nor the slowing at low pressure. These rates aren't in the simulation.", "Ni(iPr-amd)2": {"no_result": "It isn't given here."}, "SiH2Cl2": {"fastest_at_400_°C": "SiH2Cl2 → SiHCl + HCl", "log10 of the calculated channels' forward rate per second at 200, 300 and 400 °C": {"ωB97M-V": [-18.9, -13.3, -9.4], "PBE0-D3(BJ)": [-17.4, -12.1, -8.4], "r²SCAN-D4": [-18.2, -12.7, -8.9], "ωB97M(2)": [-19.7, -14.0, -10.0], "CCSD(T)": [-19.3, -13.6, -9.7]}}}}, "simulated_growth": {"about": "Simulated every 25 °C. Growth is the metal's atoms a nm² in the last cycle, and counts from 0.15. It's unlimited, as in chemical vapour deposition, if it's over 30 or if a dose of the precursor by itself still deposits over a quarter as much after 200 to 1,900 s of it, on the shared steps, which lack any traps or routes that this cycle's add. That deposit may then still be changing, by tenfold or more. What one reactant deposits otherwise is named at about that share, and etching is a net loss of the metal. Such rates assume an endless supply of gas. Self-limited growth needn't be saturated, since the cycle may clear the residues that stop a reactant by itself. A window is where growth is self-limited, the metal's share of the deposit is within 9 at.% of the film's, the precursor doesn't go on depositing with its residues, and no foreign solid is named. One is named only if it's favoured at the end of every dose (in unlimited growth, of the precursor's), among the elements and the incomplete set of compounds, nearly all binary, that were calculated. The face also has to hold over one atom a nm² of each of its foreign elements, even if only in whole ligands, so a solid may be favoured within a window too. Of several, the one that gains most for each of its atoms is named, though another may be more stable. Where the cycles swing, and no solid passes that test in all of them, one that passes it in over half of them is named. All four functionals put every checked deposition from a halide, a carbonyl or RuO4 too far uphill, by about half of its enthalpy's mean size, so a lack of growth, or etching, may be false even where they agree.", "doubt": "Any metal from the precursor by itself grows at this compound face's rates, though it would soon cover the face, so such growth may be false. The precursor's carbon has no sink in the model's main runs, so any that stays shuts the face, and limits the growth by assumption. A lack of deposition by the precursor alone, or a window's upper end, is therefore no sign that it's stable. In the other limit, if its carbon can also become graphite with no barrier, which may be too easy, the precursor alone first goes on depositing at 200 °C in rev-vdW-DF2. Only bare C atoms and chains become graphite, so any other fragments can jam the face, and delay that by over 100 K. At 150 °C in optB88-vdW the cycles don't settle, but swing, and their mean is given. Such swings need the model's uniform layer, and may not be real. In rev-vdW-DF2 at 150 to 275 °C a dose converts or removes nearly all of the main solid in the one layer within reach, so with a deeper reach it might go on.", "rev-vdW-DF2": {"outcomes": {"50 to 75 °C": "self-limited growth, off the film's composition", "100 to 125 °C": "self-limited growth, off the film's composition, with solid C favoured", "150 to 225 °C": "self-limited growth, off the film's composition, with solid C favoured; a dose converts or removes nearly all of the main solid within reach, so the amounts may depend on that assumed depth", "250 to 275 °C": "unlimited growth, off the film's composition, with solid C favoured; a dose converts or removes nearly all of the main solid within reach, so the amounts may depend on that assumed depth", "300 to 375 °C": "unlimited growth, off the film's composition, with solid C favoured", "400 to 650 °C": "unlimited growth, off the film's composition, with solid C favoured; the precursor by itself deposits more if its residues can form Ni3C (which is unstable to its elements at 300 °C, and so stands for an impure film)"}, "°C": [100, 150, 200, 250, 300, 350, 400], "Ni in a cycle": [0.96, 2.9, 26, 29, 59, 170, 680], "Si in a cycle": [1.8, 4.8, 49, 57, 120, 350, 1400], "Ni from the precursor alone, with no sink for its carbon": [0.029, 0.029, 0.65, 10, 73, 220, 700], "the same if its residues can form solids": [0.029, 0.031, 0.86, 12, 66, 240, 880], "Ni from the precursor alone, if its residues can form solids, and its carbon graphite, with no barrier": [0.029, 0.032, 0.86, 12, 47, 230, 900], "still_changing_in_the_last_cycle": "50 °C", "C left in broken ligands by its first dose": [16, 15, 16, 15, 14, 9.9, 9.8]}, "r²SCAN+rVV10": {"outcomes": {"50 to 75 °C": "no growth of Ni2Si", "100 to 200 °C": "no growth of Ni2Si, with solid SiC favoured", "225 °C": "no growth of Ni2Si, with solid C favoured", "250 °C": "unlimited growth, off the film's composition, with solid C favoured", "275 to 650 °C": "unlimited growth, off the film's composition, with solid C favoured; the precursor by itself deposits more if its residues can form Ni3C (which is unstable to its elements at 300 °C, and so stands for an impure film)"}, "°C": [100, 150, 200, 250, 300, 350, 400], "Ni in a cycle": [0, 0, 0.018, 0.17, 1.4, 3.8, 17], "Si in a cycle": [0, 0, 0.036, 0.33, 2.9, 7.6, 35], "Ni from the precursor alone, with no sink for its carbon": [0, 0, 0, 0.086, 1.2, 5.8, 17], "the same if its residues can form solids": [0, 0, 0, 0.14, 1.5, 8.4, 22], "Ni from the precursor alone, if its residues can form solids, and its carbon graphite, with no barrier": [0, 0, 0, 0.13, 1.4, 7.8, 40], "C left in broken ligands by its first dose": [16, 16, 15, 15, 15, 12, 13], "at_225_°C_where_the_cycles_give_no_growth": {"left_on_each_nm2": {"Si*": 15, "CH2C(CH)NC(CH3)NC(CH2)CH2*": 1.9, "SiCl*": 0.27}, "most_limiting_step": "CH3CH(CH3)NC(CH3)NC(CH3)CH3* → CH3CH(CH3)NC(CH3)NC(CH3)CH3(g), in the dose and purge of Ni(iPr-amd)2. Its barrier on the bare face is 2.80 eV. Made ten times faster both ways, it raises the growth a few cycles later from 0.063 to 0.24, the most of 23 tried that pile up no residue. Over the last 20 of 200 more cycles the mean growth is 0.24 with that haste, and 0.063 without."}}, "optB88-vdW": {"outcomes": {"50 to 75 °C": "no growth of Ni2Si", "100 °C": "no growth of Ni2Si, with solid C favoured", "125 °C": "unlimited growth, off the film's composition, with solid C favoured", "150 to 275 °C": "unlimited growth, off the film's composition, with solid C favoured; a dose converts or removes nearly all of the main solid within reach, so the amounts may depend on that assumed depth", "300 to 650 °C": "unlimited growth, off the film's composition, with solid C favoured"}, "°C": [100, 150, 200, 250, 300, 350, 400], "Ni in a cycle": [0.082, 55, 56, 68, 130, 490, 2000], "Si in a cycle": [0.14, 55, 67, 130, 250, 810, 2300], "Ni from the precursor alone, with no sink for its carbon": [12, 4.7, 3.7, 28, 180, 510, 2000], "Ni from the precursor alone, if its residues can form solids, and its carbon graphite, with no barrier": [12, 4.7, 3.7, 28, 190, 500, 2100], "earlier_cycles_that_did_grow_where_the_last_doesn't,_if_ten_or_more": {"50 °C": 10}, "where_the_layer_swings_from_cycle_to_cycle_so_that_the_last_ones'_mean_is_given": "150 °C", "C left in broken ligands by its first dose": [18, 18, 18, 18, 18, 8.5, 7.9], "at_100_°C_where_the_cycles_give_no_growth": {"left_on_each_nm2": {"SiCl*": 7.0, "CH2C(CH2)NC(CH3)NC(CH2)CH2*": 1.8, "Si*": 1.3, "CH2C(CH)NC(CH3)NC(CH2)CH2*": 0.084}, "most_limiting_step": "iPr-amd* → CH3CH(CH3)NC(CH3)NC(CH3)CH3* + H*, in the dose and purge of Ni(iPr-amd)2. Its barrier on the bare face is 1.12 eV. Made ten times faster both ways, it raises the growth a few cycles later from 0.082 to 0.54, the most of 18 tried that pile up no residue. Over the last 20 of 200 more cycles the mean growth is 8.9 with that haste, and 0.082 without."}}, "RPBE": {"outcomes": {"50 to 650 °C": "no growth of Ni2Si"}, "°C": [100, 150, 200, 250, 300, 350, 400], "Ni in a cycle": [0, 0, 0, 0, 0, 0, 0], "Si in a cycle": [0, 0, 0, 0, 0.005, 0.0059, 0.0082], "Ni from the precursor alone, with no sink for its carbon": [0, 0, 0, 0, 0, 0, 0], "Ni from the precursor alone, if its residues can form solids, and its carbon graphite, with no barrier": [0, 0, 0, 0, 0, 0, 0], "still_changing_in_the_last_cycle": "575 to 650 °C", "C left in broken ligands by its first dose": [0, 0, 0, 0, 0, 0, 0], "at_400_°C_where_the_cycles_give_no_growth": {"left_on_each_nm2": {"Si*": 12}, "most_limiting_step": "None was confirmed. Making HCl* → HCl(g) ten times faster both ways raises the growth a few cycles later from 2.5e-07 to 1.3e-06, the most of 25 tried that pile up no residue, but that gain fades. Over the last 20 of 200 more cycles the mean growth is 1.3e-07 with that haste, and 2.2e-07 without. No other step was followed so long."}}, "rev-vdW-DF2, if every adsorbate crowds every other": {"50 to 150 °C": "no growth of Ni2Si", "175 to 250 °C": "unlimited growth, off the film's composition, with solid C favoured", "275 to 600 °C": "no growth of Ni2Si", "625 to 650 °C": "no growth of Ni2Si; the precursor by itself deposits more if its residues can form Ni3C (which is unstable to its elements at 300 °C, and so stands for an impure film)"}, "rev-vdW-DF2, if a metal atom can join or leave the film with one halogen, as at a kink": {"50 to 75 °C": "self-limited growth, off the film's composition", "100 to 125 °C": "self-limited growth, off the film's composition, with solid C favoured", "150 to 225 °C": "self-limited growth, off the film's composition, with solid C favoured; a dose converts or removes nearly all of the main solid within reach, so the amounts may depend on that assumed depth", "250 to 275 °C": "unlimited growth, off the film's composition, with solid C favoured; a dose converts or removes nearly all of the main solid within reach, so the amounts may depend on that assumed depth", "300 to 375 °C": "unlimited growth, off the film's composition, with solid C favoured", "400 to 650 °C": "unlimited growth, off the film's composition, with solid C favoured; the precursor by itself deposits more if its residues can form Ni3C (which is unstable to its elements at 300 °C, and so stands for an impure film)"}}, "one_simulated_cycle": {"about": "Cycle 100 of rev-vdW-DF2's simulation at 150 °C, on each nm². Only the largest amounts are given.", "doses": [{"dose": "Ni(iPr-amd)2", "gases_given_off_less_taken_up": {"CH3CH(CH3)NC(CH3)NC(CH3)CH3(g)": 5.8, "Ni(iPr-amd)2(g)": -2.9, "H2(g)": 2.6, "SiHCl3(g)": 0.27}, "left_after_its_purge": {"Si*": 7.8, "SiCl*": 3.2, "CH2C(CH)NC(CH3)NC(CH2)CH2*": 1.3, "CH2C(CH2)NC(CH3)NC(CH2)CH2*": 0.6}, "change_in_solids": {"NiSi(s)": 6.4, "NiSi2(s)": -3.5}}, {"dose": "SiH2Cl2", "gases_given_off_less_taken_up": {"SiH2Cl2(g)": -14000, "H2(g)": 14000, "SiCl2(g)": 14000, "SiHCl3(g)": 9.3}, "left_after_its_purge": {"Si*": 6.7, "SiCl*": 4.0, "CH2C(CH)NC(CH3)NC(CH2)CH2*": 1.6, "CH2C(CH2)NC(CH3)NC(CH2)CH2*": 0.27}, "change_in_solids": {"NiSi2(s)": 5.4, "NiSi(s)": -5.4}}]}, "simulated_window_up_to_400_°C": {"rev-vdW-DF2": "none", "r²SCAN+rVV10": "none", "optB88-vdW": "none", "RPBE": "none", "agreement": "No functional has one.", "rev-vdW-DF2, if every adsorbate crowds every other": "none", "rev-vdW-DF2, if a metal atom can join or leave the film with one halogen, as at a kink": "none", "self-limited growth, without the window's other conditions": {"rev-vdW-DF2": "50 to 225 °C", "r²SCAN+rVV10": "none", "optB88-vdW": "none", "RPBE": "none"}}}